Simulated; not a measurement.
{"formula": "Sc2ZrZn3", "space_group": "P4/mmm", "property": "magnetic ordering temperature, exchange couplings and magnons", "method": {"name": "r²SCAN linear response, with a classical Monte Carlo", "program": "The DFT code and UppASD 6.0.2"}, "notes": ["The spins are turned slightly, with all the electrons free to relax, and the energy is mapped on E = −Σ J e·e over pairs of unit vectors, so a positive J favours parallel spins.", "The model leaves out anisotropy, which can hold a collinear order against a small gain.", "The Curie–Weiss temperature is much rougher than an ordering temperature, and can have the wrong sign where couplings compete.", "A coupling's neighbours are the number of such pairs that an atom of its first site has, on average."], "caution": "Some of these results are doubtful; see the notes after them.", "structure": {"cell": {"a": 3.322, "c": 10.01}, "sites": [["Sc", "2g", 0, 0, 0.3333], ["Zr", "1a", 0, 0, 0], ["Zn", "1d", 0.5, 0.5, 0.5], ["Zn", "2h", 0.5, 0.5, 0.1688]], "relaxed_in": "r²SCAN", "starting_structure": "a calculated one from the Alexandria database"}, "values": {"curie_temperature_K": null, "mean_field_temperature_K": null, "curie_weiss_temperature_K": 44, "model_keeps_the_order": false, "magnon_bandwidth_meV": null, "mean_spins_with_what_they_induce_μB": {"Zr": 0.55}, "chief_couplings": [{"pair": "Zr–Zr", "distance_Å": 3.32, "neighbours": 4, "J_meV": 2.92}, {"pair": "Zr–Zr", "distance_Å": 4.7, "neighbours": 4, "J_meV": -0.18}, {"pair": "Zr–Zr", "distance_Å": 6.64, "neighbours": 4, "J_meV": 0.24}, {"pair": "Zr–Zr", "distance_Å": 7.43, "neighbours": 8, "J_meV": -0.08}, {"pair": "Zr–Zr", "distance_Å": 10.55, "neighbours": 8, "J_meV": 0.16}]}, "ground_state": {"method": "r²SCAN", "program": "dft", "energy_above_hull_meV_per_atom": 7, "magnetic_order": "ferromagnetic"}, "notes_on_the_results": {"notes": ["No d or f shell in it has a moment of over 0.25 μB, so the model takes the atoms with the largest moments for its spins. Such moments needn't act as rigid spins, so its temperatures may be far off.", "In this calculation it is a metal. The moment on Sc (0.12 μB) counts as induced, and not as a spin. Induced moments are by Hirshfeld's partitioning.", "All of one atom's couplings add up to: Zr +11.5 meV. The model fades them out between 12 and 24 Å, and each sum is of the faded ones, though the chief couplings are given whole.", "Cooled in UppASD, the model ends in a spiral with a period of about 32 Å, 0.34 meV per spin below this order. That gain is 5.6% of the cooled state's energy. In that state the Zr–Zr pairs at 3.32 Å that are parallel in this order have a mean cosine of +0.90, and the Zr–Zr pairs at 11.98 Å that are parallel in this order have a mean cosine of −0.08.", "In a classical Monte Carlo (UppASD) the cooled state orders at 26 K, against 47 K in mean field. Since that state isn't the collinear order that was calculated, neither of its temperatures is given as a value. Couplings from small turns may not hold so far from the calculated order, so they suggest only that turning some spins would lower it. Moments this small change their size as they turn, which the model leaves out, so the temperatures may be wrong by a factor of two or more.", "The response is on a k-mesh of 1,125 points, with a smearing of 0.1 eV.", "A metal's distant couplings converge slowly. In our test on 142 metals of up to 16 atoms, by the force theorem, a k-mesh 1.5 times as fine, with the couplings faded out by 36 Å, changed the mean-field temperature by a median 1%. It changed those stiffnesses and magnon speeds that we would give as values by a median 3%, and one in ten by over 14%, and it reversed the order's stability against small turns in 9 of the metals.", "The remaining notes are on the crystal's structure and ground state.", "DFT often gives a metal weak moments that the real one lacks, so this one's may not be real."]}, "run_times": {"this_property": ["r²SCAN single point (6 atoms, 128 k-points, spin-polarised, light settings): 8 s on 4 vCPUs (AMD EPYC).", "r²SCAN single point with exchange couplings (6 atoms, 1,125 k-points, spin-polarised): 10 min on 8 vCPUs (Intel Xeon).", "UppASD, classical Heisenberg Monte Carlo temperature scan with the model's ground state (1 spin and 266 couplings per cell, supercells of some thousands of spins): 3.8 min on 2 vCPUs (Intel Xeon).", "Together these used 88 vCPU-minutes."]}}